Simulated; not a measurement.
{"material": "amorphous Mg₀.₆Sr₀.₄O₁ on 4H-SiC", "family": "amorphous insulators on GaN and silicon carbide", "design": {"channel": "4H-SiC", "host": "Mg", "guest": "Sr", "share": 0.4, "nitrogen": 0}, "what": "one periodic stack of amorphous Mg₀.₆Sr₀.₄O₁ and 4H-SiC(0001), with two interfaces", "formula": "Mg33Sr22C120H24O67Si120", "method": "Quenched from the melt with the learned potential PET-MAD, and partly relaxed in r²SCAN with the channel's inner planes held. The barriers use this stack's line-up, HSE06 edges for the channel, and dielectric-dependent PBE0 edges for the vibrating glass. The channel is two mirrored halves, whose backs are capped with hydrogen and face each other across a gap.", "check_against_measurements": {"summary": "Barriers for holes were compared with 18 photoemission values from three groups, mostly of simple oxides on GaN. A change of insulator within one group's values was 0.63 eV off, against 1.03 eV for predicting no change, but among the metal oxides alone it was hardly better than predicting no change. Barriers for electrons failed the same check (1.6 eV off, no better than no change), and oxynitrides, the interface's own dipole and the other properties are unchecked.", "properties": {"barrier for holes": {"bar": "missed, with an error in a change of 0.63 eV, where 0.5 was allowed and predicting no change gives 1.03", "least_change_taken_as_resolved": "0.65 eV"}}, "failed": {"barrier for electrons": "an error in a change of 1.63 eV, against a bar of 0.50 and 1.60 for predicting no change"}}, "known_limit": "Against 12 measured cases on GaN and SiC, ten of this method's conduction edges were within about 0.8 eV, as often high as low. MgO's was about 3 eV too low, and that of an oxide of Al and Ti 1.5 eV too high. So a change in the barrier for electrons between insulators was no better than predicting none.", "caveats": ["By our own rule, a cell is partly crystallised if its cations' strongest Bragg peak is over half a perfect crystal's. Glassy ones have 0.15 to 0.4 of it, and some lie between.", "The hybrid's gaps of these glasses can miss those of real films by about 2 eV either way. Silica's is 9.9 eV against a measured 8.9 (Afanas'ev and Stesmans, 2000), and MgO's barriers on GaN are 2.3 eV for holes and 0.1 for electrons, against a measured 1.2 and 2.8 (Supardan and colleagues, 2019)."], "why_null": "On GaN, this method put the conduction edge about 3 eV too low for MgO, and 1.5 eV too high for an oxide of Al and Ti, so it gives no barrier for electrons for insulators like those.", "quench_ps": 13.8, "partly_crystallised": false, "strongest_bragg_peak_of_the_cations": 0.177, "barriers_ev": {"electrons": null, "holes": 1.471}, "r2scan_gap_at_one_k_point_ev": 1.334, "largest_force_left_ev_angstrom": 0.097, "structure_from_learned_potential": {"lattice_angstrom": [[9.228, 5.328, 0.0], [-9.228, 5.328, 0.0], [0.0, 0.0, 48.738]], "sites_fractional": [["Si", 0.9988, 0.5057, 0.5629], ["Si", 0.1665, 0.8364, 0.5641], ["Si", 0.9959, 0.9998, 0.5636], ["Si", 0.166, 0.3343, 0.5537], ["Si", 0.327, 0.6649, 0.5635], ["Si", 0.3301, 0.1702, 0.5639], ["Si", 0.5, 0.4989, 0.5616], ["Si", 0.6666, 0.8345, 0.5623], ["Si", 0.4977, 0.0007, 0.5645], ["Si", 0.6623, 0.3303, 0.5641], ["Si", 0.831, 0.6643, 0.5623], ["Si", 0.8402, 0.1735, 0.5631], ["C", 0.1659, 0.6698, 0.5497], ["C", 0.3328, 0.0034, 0.5506], ["C", 0.1625, 0.1647, 0.5493], ["C", 0.3342, 0.5018, 0.5489], ["C", 0.4971, 0.8323, 0.5507], ["C", 0.4981, 0.3324, 0.5495], ["C", 0.6659, 0.6675, 0.5491], ["C", 0.8322, 0.002, 0.5497], ["C", 0.6674, 0.1666, 0.551], ["C", 0.8291, 0.4975, 0.5498], ["C", 0.9983, 0.8337, 0.5503], ["C", 0.0016, 0.3395, 0.5484], ["Si", 0.1667, 0.668, 0.5111], ["Si", 0.3337, 0.0006, 0.5115], ["Si", 0.1659, 0.165, 0.51], ["Si", 0.3343, 0.5013, 0.5097], ["Si", 0.4992, 0.8336, 0.5114], ["Si", 0.5003, 0.3328, 0.5109], ["Si", 0.667, 0.6669, 0.5106], ["Si", 0.8326, 0.9998, 0.5109], ["Si", 0.6662, 0.1663, 0.5116], ["Si", 0.8323, 0.4995, 0.511], ["Si", 0.9996, 0.8331, 0.5112], ["Si", 0.9993, 0.3344, 0.5096], ["C", 0.1667, 0.5, 0.4978], ["C", 0.3333, 0.8333, 0.4978], ["C", 0.1667, 1.0, 0.4978], ["C", 0.3333, 0.3333, 0.4978], ["C", 0.5, 0.6667, 0.4978], ["C", 0.5, 0.1667, 0.4978], ["C", 0.6667, 0.5, 0.4978], ["C", 0.8333, 0.8333, 0.4978], ["C", 0.6667, 1.0, 0.4978], ["C", 0.8333, 0.3333, 0.4978], ["C", 0.0, 0.6667, 0.4978], ["C", 0.0, 0.1667, 0.4978], ["Si", 0.1667, 0.5, 0.459], ["Si", 0.3333, 0.8333, 0.459], ["Si", 0.1667, 1.0, 0.459], ["Si", 0.3333, 0.3333, 0.459], ["Si", 0.5, 0.6667, 0.459], ["Si", 0.5, 0.1667, 0.459], ["Si", 0.6667, 0.5, 0.459], ["Si", 0.8333, 0.8333, 0.459], ["Si", 0.6667, 1.0, 0.459], ["Si", 0.8333, 0.3333, 0.459], ["Si", 0.0, 0.6667, 0.459], ["Si", 0.0, 0.1667, 0.459], ["C", 0.1667, 0.6667, 0.446], ["C", 0.3333, 0.0, 0.446], ["C", 0.1667, 0.1667, 0.446], ["C", 0.3333, 0.5, 0.446], ["C", 0.5, 0.8333, 0.446], ["C", 0.5, 0.3333, 0.446], ["C", 0.6667, 0.6667, 0.446], ["C", 0.8333, 0.0, 0.446], ["C", 0.6667, 0.1667, 0.446], ["C", 0.8333, 0.5, 0.446], ["C", 0.0, 0.8333, 0.446], ["C", 0.0, 0.3333, 0.446], ["Si", 0.1667, 0.6667, 0.4073], ["Si", 0.3333, 0.0, 0.4073], ["Si", 0.1667, 0.1667, 0.4073], ["Si", 0.3333, 0.5, 0.4073], ["Si", 0.5, 0.8333, 0.4073], ["Si", 0.5, 0.3333, 0.4073], ["Si", 0.6667, 0.6667, 0.4073], ["Si", 0.8333, 0.0, 0.4073], ["Si", 0.6667, 0.1667, 0.4073], ["Si", 0.8333, 0.5, 0.4073], ["Si", 0.0, 0.8333, 0.4073], ["Si", 0.0, 0.3333, 0.4073], ["C", 1.0, 0.5, 0.3945], ["C", 0.1667, 0.8333, 0.3945], ["C", 0.0, 0.0, 0.3945], ["C", 0.1667, 0.3333, 0.3945], ["C", 0.3333, 0.6667, 0.3945], ["C", 0.3333, 0.1667, 0.3945], ["C", 0.5, 0.5, 0.3945], ["C", 0.6667, 0.8333, 0.3945], ["C", 0.5, 1.0, 0.3945], ["C", 0.6667, 0.3333, 0.3945], ["C", 0.8333, 0.6667, 0.3945], ["C", 0.8333, 0.1667, 0.3945], ["Si", 1.0, 0.5, 0.3556], ["Si", 0.1667, 0.8333, 0.3556], ["Si", 0.0, 0.0, 0.3556], ["Si", 0.1667, 0.3333, 0.3556], ["Si", 0.3333, 0.6667, 0.3556], ["Si", 0.3333, 0.1667, 0.3556], ["Si", 0.5, 0.5, 0.3556], ["Si", 0.6667, 0.8333, 0.3556], ["Si", 0.5, 1.0, 0.3556], ["Si", 0.6667, 0.3333, 0.3556], ["Si", 0.8333, 0.6667, 0.3556], ["Si", 0.8333, 0.1667, 0.3556], ["C", 0.1667, 0.6667, 0.3427], ["C", 0.3333, 0.0, 0.3427], ["C", 0.1667, 0.1667, 0.3427], ["C", 0.3333, 0.5, 0.3427], ["C", 0.5, 0.8333, 0.3427], ["C", 0.5, 0.3333, 0.3427], ["C", 0.6667, 0.6667, 0.3427], ["C", 0.8333, 0.0, 0.3427], ["C", 0.6667, 0.1667, 0.3427], ["C", 0.8333, 0.5, 0.3427], ["C", 0.0, 0.8333, 0.3427], ["C", 0.0, 0.3333, 0.3427], ["H", 0.1667, 0.6667, 0.3207], ["H", 0.3333, 0.0, 0.3207], ["H", 0.1667, 0.1667, 0.3207], ["H", 0.3333, 0.5, 0.3207], ["H", 0.5, 0.8333, 0.3207], ["H", 0.5, 0.3333, 0.3207], ["H", 0.6667, 0.6667, 0.3207], ["H", 0.8333, 0.0, 0.3207], ["H", 0.6667, 0.1667, 0.3207], ["H", 0.8333, 0.5, 0.3207], ["H", 0.0, 0.8333, 0.3207], ["H", 0.0, 0.3333, 0.3207], ["Si", 0.0016, 0.5005, 0.0024], ["Si", 0.1655, 0.8316, 0.9983], ["Si", 0.002, 0.0016, 0.9979], ["Si", 0.1681, 0.332, 0.0005], ["Si", 0.3402, 0.6655, 0.0006], ["Si", 0.333, 0.165, 0.9996], ["Si", 0.4972, 0.4979, 0.9993], ["Si", 0.6674, 0.839, 0.0003], ["Si", 0.497, 0.9973, 0.0005], ["Si", 0.6685, 0.3376, 0.9991], ["Si", 0.8272, 0.6714, 0.9985], ["Si", 0.8354, 0.1697, 1.0], ["C", 0.1704, 0.6682, 0.0123], ["C", 0.3304, 0.9973, 0.013], ["C", 0.1666, 0.1654, 0.013], ["C", 0.3331, 0.497, 0.0138], ["C", 0.5008, 0.8349, 0.0141], ["C", 0.5007, 0.3335, 0.0125], ["C", 0.6626, 0.6673, 0.0129], ["C", 0.837, 0.0041, 0.0126], ["C", 0.6674, 0.1688, 0.0125], ["C", 0.8336, 0.5049, 0.0123], ["C", 0.9988, 0.8332, 0.0117], ["C", 0.0007, 0.3331, 0.0135], ["Si", 0.1672, 0.6672, 0.0514], ["Si", 0.3323, 0.9992, 0.0514], ["Si", 0.1665, 0.166, 0.0514], ["Si", 0.3338, 0.4994, 0.0518], ["Si", 0.5002, 0.8336, 0.052], ["Si", 0.5, 0.3333, 0.0512], ["Si", 0.6658, 0.6666, 0.0513], ["Si", 0.8344, 0.0008, 0.0513], ["Si", 0.6666, 0.1669, 0.0513], ["Si", 0.8334, 0.5012, 0.0514], ["Si", 0.9998, 0.8336, 0.0508], ["Si", 0.0001, 0.3332, 0.052], ["C", 0.1667, 0.5, 0.0645], ["C", 0.3333, 0.8333, 0.0645], ["C", 0.1667, 1.0, 0.0645], ["C", 0.3333, 0.3333, 0.0645], ["C", 0.5, 0.6667, 0.0645], ["C", 0.5, 0.1667, 0.0645], ["C", 0.6667, 0.5, 0.0645], ["C", 0.8333, 0.8333, 0.0645], ["C", 0.6667, 1.0, 0.0645], ["C", 0.8333, 0.3333, 0.0645], ["C", 0.0, 0.6667, 0.0645], ["C", 0.0, 0.1667, 0.0645], ["Si", 0.1667, 0.5, 0.1033], ["Si", 0.3333, 0.8333, 0.1033], ["Si", 0.1667, 1.0, 0.1033], ["Si", 0.3333, 0.3333, 0.1033], ["Si", 0.5, 0.6667, 0.1033], ["Si", 0.5, 0.1667, 0.1033], ["Si", 0.6667, 0.5, 0.1033], ["Si", 0.8333, 0.8333, 0.1033], ["Si", 0.6667, 1.0, 0.1033], ["Si", 0.8333, 0.3333, 0.1033], ["Si", 0.0, 0.6667, 0.1033], ["Si", 0.0, 0.1667, 0.1033], ["C", 0.1667, 0.6667, 0.1163], ["C", 0.3333, 0.0, 0.1163], ["C", 0.1667, 0.1667, 0.1163], ["C", 0.3333, 0.5, 0.1163], ["C", 0.5, 0.8333, 0.1163], ["C", 0.5, 0.3333, 0.1163], ["C", 0.6667, 0.6667, 0.1163], ["C", 0.8333, 0.0, 0.1163], ["C", 0.6667, 0.1667, 0.1163], ["C", 0.8333, 0.5, 0.1163], ["C", 0.0, 0.8333, 0.1163], ["C", 0.0, 0.3333, 0.1163], ["Si", 0.1667, 0.6667, 0.155], ["Si", 0.3333, 0.0, 0.155], ["Si", 0.1667, 0.1667, 0.155], ["Si", 0.3333, 0.5, 0.155], ["Si", 0.5, 0.8333, 0.155], ["Si", 0.5, 0.3333, 0.155], ["Si", 0.6667, 0.6667, 0.155], ["Si", 0.8333, 0.0, 0.155], ["Si", 0.6667, 0.1667, 0.155], ["Si", 0.8333, 0.5, 0.155], ["Si", 0.0, 0.8333, 0.155], ["Si", 0.0, 0.3333, 0.155], ["C", 1.0, 0.5, 0.1678], ["C", 0.1667, 0.8333, 0.1678], ["C", 0.0, 0.0, 0.1678], ["C", 0.1667, 0.3333, 0.1678], ["C", 0.3333, 0.6667, 0.1678], ["C", 0.3333, 0.1667, 0.1678], ["C", 0.5, 0.5, 0.1678], ["C", 0.6667, 0.8333, 0.1678], ["C", 0.5, 1.0, 0.1678], ["C", 0.6667, 0.3333, 0.1678], ["C", 0.8333, 0.6667, 0.1678], ["C", 0.8333, 0.1667, 0.1678], ["Si", 1.0, 0.5, 0.2066], ["Si", 0.1667, 0.8333, 0.2066], ["Si", 0.0, 0.0, 0.2066], ["Si", 0.1667, 0.3333, 0.2066], ["Si", 0.3333, 0.6667, 0.2066], ["Si", 0.3333, 0.1667, 0.2066], ["Si", 0.5, 0.5, 0.2066], ["Si", 0.6667, 0.8333, 0.2066], ["Si", 0.5, 1.0, 0.2066], ["Si", 0.6667, 0.3333, 0.2066], ["Si", 0.8333, 0.6667, 0.2066], ["Si", 0.8333, 0.1667, 0.2066], ["C", 0.1667, 0.6667, 0.2196], ["C", 0.3333, 0.0, 0.2196], ["C", 0.1667, 0.1667, 0.2196], ["C", 0.3333, 0.5, 0.2196], ["C", 0.5, 0.8333, 0.2196], ["C", 0.5, 0.3333, 0.2196], ["C", 0.6667, 0.6667, 0.2196], ["C", 0.8333, 0.0, 0.2196], ["C", 0.6667, 0.1667, 0.2196], ["C", 0.8333, 0.5, 0.2196], ["C", 0.0, 0.8333, 0.2196], ["C", 0.0, 0.3333, 0.2196], ["H", 0.1667, 0.6667, 0.2415], ["H", 0.3333, 0.0, 0.2415], ["H", 0.1667, 0.1667, 0.2415], ["H", 0.3333, 0.5, 0.2415], ["H", 0.5, 0.8333, 0.2415], ["H", 0.5, 0.3333, 0.2415], ["H", 0.6667, 0.6667, 0.2415], ["H", 0.8333, 0.0, 0.2415], ["H", 0.6667, 0.1667, 0.2415], ["H", 0.8333, 0.5, 0.2415], ["H", 0.0, 0.8333, 0.2415], ["H", 0.0, 0.3333, 0.2415], ["Mg", 0.0887, 0.4889, 0.8955], ["Sr", 0.6694, 0.1097, 0.7423], ["O", 0.589, 0.9918, 0.6695], ["Sr", 0.9183, 0.9454, 0.752], ["Mg", 0.1749, 0.0005, 0.9459], ["Mg", 0.7704, 0.0456, 0.6889], ["O", 0.3593, 0.587, 0.82], ["O", 0.5742, 0.8929, 0.8565], ["O", 0.3415, 0.3958, 0.9112], ["Mg", 0.3279, 0.912, 0.6233], ["O", 0.6777, 0.2481, 0.8593], ["Mg", 0.6583, 0.1637, 0.9522], ["O", 0.3722, 0.6747, 0.6972], ["O", 0.8424, 0.1852, 0.966], ["O", 0.6711, 0.8288, 0.5966], ["O", 0.1501, 0.4102, 0.7744], ["O", 0.1486, 0.54, 0.9328], ["O", 0.362, 0.6612, 0.9683], ["Mg", 0.4366, 0.4711, 0.6693], ["O", 0.498, 0.9957, 0.9674], ["Mg", 0.5812, 0.3828, 0.7205], ["O", 0.9168, 0.5169, 0.8935], ["Sr", 0.3711, 0.0902, 0.762], ["Sr", 0.0458, 0.8232, 0.8757], ["O", 0.7606, 0.7021, 0.7623], ["O", 0.9102, 0.1145, 0.6584], ["O", 0.8737, 0.2452, 0.708], ["O", 0.8213, 0.6567, 0.5963], ["O", 0.9021, 0.0513, 0.7965], ["Mg", 0.0337, 0.2578, 0.8002], ["O", 0.2708, 0.7669, 0.6534], ["O", 0.2263, 0.0552, 0.8009], ["O", 0.3424, 0.0693, 0.6467], ["O", 0.3147, 0.1827, 0.5964], ["O", 0.0662, 0.8385, 0.7398], ["Mg", 0.6699, 0.3786, 0.7813], ["O", 0.6773, 0.343, 0.9657], ["O", 0.4957, 0.999, 0.5982], ["Sr", 0.0998, 0.3932, 0.6199], ["O", 0.6159, 0.1567, 0.9147], ["Sr", 0.3795, 0.3533, 0.8065], ["O", 0.1684, 0.8373, 0.5972], ["Sr", 0.7565, 0.4943, 0.8523], ["Mg", 0.3741, 0.7368, 0.8469], ["O", 0.5692, 0.4025, 0.649], ["O", 0.1616, 0.8257, 0.9645], ["Mg", 0.5684, 0.5755, 0.7495], ["O", 0.3288, 0.1572, 0.9667], ["Sr", 0.1171, 0.0746, 0.6412], ["Sr", 0.7101, 0.0379, 0.6253], ["O", 0.625, 0.6233, 0.8645], ["Sr", 0.708, 0.7226, 0.8133], ["Mg", 0.3066, 0.6175, 0.7844], ["Mg", 0.4939, 0.6625, 0.6125], ["O", 0.2325, 0.025, 0.9071], ["O", 0.6443, 0.3276, 0.5977], ["Mg", 0.0516, 0.0311, 0.8186], ["O", 0.4998, 0.5045, 0.595], ["O", 0.9773, 0.3836, 0.8203], ["O", 0.164, 0.3321, 0.9674], ["O", 0.143, 0.2444, 0.8343], ["Mg", 0.4633, 0.2279, 0.6232], ["O", 0.4903, 0.4944, 0.9655], ["O", 0.9907, 0.0002, 0.5967], ["Mg", 0.8876, 0.6458, 0.7444], ["Sr", 0.2614, 0.4559, 0.7264], ["O", 0.607, 0.1708, 0.7848], ["Mg", 0.6548, 0.4993, 0.6148], ["Sr", 0.0169, 0.6648, 0.6319], ["O", 0.2588, 0.5584, 0.8724], ["O", 0.8068, 0.6708, 0.9652], ["Sr", 0.3789, 0.81, 0.9333], ["O", 0.1125, 0.5807, 0.7212], ["O", 0.8992, 0.9417, 0.8885], ["Mg", 0.0177, 0.3373, 0.9455], ["Mg", 0.4461, 0.5626, 0.887], ["O", 0.4423, 0.6482, 0.7564], ["Mg", 0.6879, 0.8195, 0.8783], ["Mg", 0.0183, 0.4972, 0.7861], ["Mg", 0.0189, 0.2965, 0.6772], ["O", 0.5526, 0.1994, 0.7116], ["O", 0.545, 0.6706, 0.65], ["Mg", 0.4597, 0.7798, 0.6651], ["O", 0.5136, 0.5106, 0.7084], ["O", 0.2584, 0.838, 0.8484], ["Mg", 0.6316, 0.677, 0.9482], ["O", 0.6741, 0.8498, 0.9675], ["O", 0.9744, 0.8243, 0.8289], ["Sr", 0.7209, 0.3207, 0.6732], ["O", 0.1769, 0.7041, 0.7852], ["Sr", 0.7434, 0.7079, 0.6858], ["O", 0.0046, 0.46, 0.661], ["O", 0.3206, 0.6426, 0.5967], ["Mg", 0.1647, 0.8452, 0.8131], ["O", 0.7922, 0.517, 0.7096], ["O", 0.8773, 0.2004, 0.5952], ["Mg", 0.4947, 0.7885, 0.7269], ["Mg", 0.9147, 0.434, 0.7237], ["Sr", 0.1279, 0.1909, 0.886], ["Mg", 0.7887, 0.2824, 0.8927], ["Mg", 0.312, 0.4871, 0.9446], ["O", 0.635, 0.4737, 0.8114], ["Mg", 0.8425, 0.828, 0.6144], ["Sr", 0.8331, 0.9999, 0.9313], ["O", 0.0096, 0.0028, 0.9645], ["Sr", 0.3738, 0.9855, 0.6899], ["Sr", 0.7236, 0.1282, 0.8234], ["Sr", 0.4596, 0.0432, 0.8735], ["Sr", 0.9529, 0.5971, 0.9415], ["Mg", 0.1725, 0.4486, 0.8382], ["O", 0.7134, 0.9079, 0.7192], ["O", 0.405, 0.9054, 0.738], ["O", 0.86, 0.4611, 0.7618], ["O", 0.5033, 0.368, 0.7586], ["Mg", 0.1961, 0.7576, 0.7445], ["O", 0.9606, 0.2694, 0.9072], ["O", 0.9981, 0.5062, 0.5956], ["O", 0.9162, 0.812, 0.649], ["Mg", 0.1781, 0.6141, 0.6823], ["O", 0.5665, 0.7324, 0.9144], ["O", 0.2215, 0.358, 0.6687], ["Sr", 0.4757, 0.2929, 0.9301]]}, "structure_after_r2scan": {"lattice_angstrom": [[9.228, 5.328, 0.0], [-9.228, 5.328, 0.0], [0.0, 0.0, 48.738]], "sites_fractional": [["Si", 0.0, 0.5052, 0.5624], ["Si", 0.1688, 0.8359, 0.5642], ["Si", 0.9921, 0.9949, 0.5638], ["Si", 0.1661, 0.3326, 0.553], ["Si", 0.3282, 0.6656, 0.5626], ["Si", 0.3321, 0.1692, 0.564], ["Si", 0.4991, 0.4984, 0.562], ["Si", 0.6657, 0.8329, 0.5622], ["Si", 0.5025, 0.0025, 0.5638], ["Si", 0.6644, 0.3308, 0.5635], ["Si", 0.831, 0.6627, 0.5629], ["Si", 0.8419, 0.1739, 0.5619], ["C", 0.1665, 0.6698, 0.5493], ["C", 0.3347, 0.0032, 0.5506], ["C", 0.1621, 0.1624, 0.5499], ["C", 0.3338, 0.5007, 0.5488], ["C", 0.4981, 0.8327, 0.5502], ["C", 0.4985, 0.3326, 0.5496], ["C", 0.6661, 0.6664, 0.5494], ["C", 0.8316, 0.0006, 0.5495], ["C", 0.6695, 0.1677, 0.5502], ["C", 0.8305, 0.4977, 0.5496], ["C", 0.9991, 0.832, 0.5506], ["C", 0.0031, 0.3397, 0.5477], ["Si", 0.1667, 0.6681, 0.511], ["Si", 0.3341, 0.0006, 0.5116], ["Si", 0.1657, 0.1645, 0.5101], ["Si", 0.3341, 0.501, 0.5096], ["Si", 0.4995, 0.8338, 0.5112], ["Si", 0.5004, 0.3329, 0.5111], ["Si", 0.6672, 0.6665, 0.5109], ["Si", 0.8323, 0.9993, 0.5109], ["Si", 0.6666, 0.1664, 0.5113], ["Si", 0.8326, 0.4998, 0.511], ["Si", 0.9995, 0.8325, 0.5115], ["Si", 0.9998, 0.3347, 0.5093], ["C", 0.1667, 0.5, 0.4978], ["C", 0.3333, 0.8333, 0.4978], ["C", 0.1667, 1.0, 0.4978], ["C", 0.3333, 0.3333, 0.4978], ["C", 0.5, 0.6667, 0.4978], ["C", 0.5, 0.1667, 0.4978], ["C", 0.6667, 0.5, 0.4978], ["C", 0.8333, 0.8333, 0.4978], ["C", 0.6667, 1.0, 0.4978], ["C", 0.8333, 0.3333, 0.4978], ["C", 0.0, 0.6667, 0.4978], ["C", 0.0, 0.1667, 0.4978], ["Si", 0.1667, 0.5, 0.459], ["Si", 0.3333, 0.8333, 0.459], ["Si", 0.1667, 1.0, 0.459], ["Si", 0.3333, 0.3333, 0.459], ["Si", 0.5, 0.6667, 0.459], ["Si", 0.5, 0.1667, 0.459], ["Si", 0.6667, 0.5, 0.459], ["Si", 0.8333, 0.8333, 0.459], ["Si", 0.6667, 1.0, 0.459], ["Si", 0.8333, 0.3333, 0.459], ["Si", 0.0, 0.6667, 0.459], ["Si", 0.0, 0.1667, 0.459], ["C", 0.1667, 0.6667, 0.446], ["C", 0.3333, 0.0, 0.446], ["C", 0.1667, 0.1667, 0.446], ["C", 0.3333, 0.5, 0.446], ["C", 0.5, 0.8333, 0.446], ["C", 0.5, 0.3333, 0.446], ["C", 0.6667, 0.6667, 0.446], ["C", 0.8333, 0.0, 0.446], ["C", 0.6667, 0.1667, 0.446], ["C", 0.8333, 0.5, 0.446], ["C", 0.0, 0.8333, 0.446], ["C", 0.0, 0.3333, 0.446], ["Si", 0.1667, 0.6667, 0.4073], ["Si", 0.3333, 0.0, 0.4073], ["Si", 0.1667, 0.1667, 0.4073], ["Si", 0.3333, 0.5, 0.4073], ["Si", 0.5, 0.8333, 0.4073], ["Si", 0.5, 0.3333, 0.4073], ["Si", 0.6667, 0.6667, 0.4073], ["Si", 0.8333, 0.0, 0.4073], ["Si", 0.6667, 0.1667, 0.4073], ["Si", 0.8333, 0.5, 0.4073], ["Si", 0.0, 0.8333, 0.4073], ["Si", 0.0, 0.3333, 0.4073], ["C", 1.0, 0.5, 0.3945], ["C", 0.1667, 0.8333, 0.3945], ["C", 0.0, 0.0, 0.3945], ["C", 0.1667, 0.3333, 0.3945], ["C", 0.3333, 0.6667, 0.3945], ["C", 0.3333, 0.1667, 0.3945], ["C", 0.5, 0.5, 0.3945], ["C", 0.6667, 0.8333, 0.3945], ["C", 0.5, 1.0, 0.3945], ["C", 0.6667, 0.3333, 0.3945], ["C", 0.8333, 0.6667, 0.3945], ["C", 0.8333, 0.1667, 0.3945], ["Si", 1.0, 0.5, 0.3556], ["Si", 0.1667, 0.8333, 0.3556], ["Si", 0.0, 0.0, 0.3556], ["Si", 0.1667, 0.3333, 0.3556], ["Si", 0.3333, 0.6667, 0.3556], ["Si", 0.3333, 0.1667, 0.3556], ["Si", 0.5, 0.5, 0.3556], ["Si", 0.6667, 0.8333, 0.3556], ["Si", 0.5, 1.0, 0.3556], ["Si", 0.6667, 0.3333, 0.3556], ["Si", 0.8333, 0.6667, 0.3556], ["Si", 0.8333, 0.1667, 0.3556], ["C", 0.1667, 0.6667, 0.3427], ["C", 0.3333, 0.0, 0.3427], ["C", 0.1667, 0.1667, 0.3427], ["C", 0.3333, 0.5, 0.3427], ["C", 0.5, 0.8333, 0.3427], ["C", 0.5, 0.3333, 0.3427], ["C", 0.6667, 0.6667, 0.3427], ["C", 0.8333, 0.0, 0.3427], ["C", 0.6667, 0.1667, 0.3427], ["C", 0.8333, 0.5, 0.3427], ["C", 0.0, 0.8333, 0.3427], ["C", 0.0, 0.3333, 0.3427], ["H", 0.1667, 0.6667, 0.3207], ["H", 0.3333, 0.0, 0.3207], ["H", 0.1667, 0.1667, 0.3207], ["H", 0.3333, 0.5, 0.3207], ["H", 0.5, 0.8333, 0.3207], ["H", 0.5, 0.3333, 0.3207], ["H", 0.6667, 0.6667, 0.3207], ["H", 0.8333, 0.0, 0.3207], ["H", 0.6667, 0.1667, 0.3207], ["H", 0.8333, 0.5, 0.3207], ["H", 0.0, 0.8333, 0.3207], ["H", 0.0, 0.3333, 0.3207], ["Si", 0.0026, 0.5007, 0.0079], ["Si", 0.1653, 0.8316, 0.9983], ["Si", 0.0024, 0.0015, 0.9977], ["Si", 0.1704, 0.3311, 0.0008], ["Si", 0.3417, 0.6646, 0.0006], ["Si", 0.3329, 0.1638, 0.9996], ["Si", 0.4981, 0.4967, 0.9994], ["Si", 0.6676, 0.8382, 0.0001], ["Si", 0.4971, 0.9966, 0.0003], ["Si", 0.6679, 0.335, 0.9988], ["Si", 0.8287, 0.6726, 0.9983], ["Si", 0.8351, 0.1674, 0.9998], ["C", 0.171, 0.6677, 0.0122], ["C", 0.3308, 0.9964, 0.0128], ["C", 0.167, 0.1646, 0.0131], ["C", 0.3341, 0.4968, 0.0138], ["C", 0.5011, 0.8344, 0.0138], ["C", 0.5016, 0.3324, 0.0123], ["C", 0.6638, 0.6669, 0.0127], ["C", 0.8373, 0.0032, 0.0124], ["C", 0.6678, 0.1676, 0.0122], ["C", 0.8348, 0.504, 0.0116], ["C", 0.9994, 0.8331, 0.0116], ["C", 0.0013, 0.3326, 0.0132], ["Si", 0.1683, 0.6679, 0.0522], ["Si", 0.3322, 0.9992, 0.0513], ["Si", 0.1668, 0.1657, 0.0514], ["Si", 0.3344, 0.4993, 0.0518], ["Si", 0.5006, 0.8334, 0.0518], ["Si", 0.4998, 0.3326, 0.0511], ["Si", 0.666, 0.667, 0.0512], ["Si", 0.8341, 0.0004, 0.0512], ["Si", 0.6661, 0.1661, 0.0512], ["Si", 0.8328, 0.501, 0.052], ["Si", 0.9999, 0.8341, 0.0507], ["Si", 0.0001, 0.3323, 0.0526], ["C", 0.1667, 0.5, 0.0645], ["C", 0.3333, 0.8333, 0.0645], ["C", 0.1667, 1.0, 0.0645], ["C", 0.3333, 0.3333, 0.0645], ["C", 0.5, 0.6667, 0.0645], ["C", 0.5, 0.1667, 0.0645], ["C", 0.6667, 0.5, 0.0645], ["C", 0.8333, 0.8333, 0.0645], ["C", 0.6667, 1.0, 0.0645], ["C", 0.8333, 0.3333, 0.0645], ["C", 0.0, 0.6667, 0.0645], ["C", 0.0, 0.1667, 0.0645], ["Si", 0.1667, 0.5, 0.1033], ["Si", 0.3333, 0.8333, 0.1033], ["Si", 0.1667, 1.0, 0.1033], ["Si", 0.3333, 0.3333, 0.1033], ["Si", 0.5, 0.6667, 0.1033], ["Si", 0.5, 0.1667, 0.1033], ["Si", 0.6667, 0.5, 0.1033], ["Si", 0.8333, 0.8333, 0.1033], ["Si", 0.6667, 1.0, 0.1033], ["Si", 0.8333, 0.3333, 0.1033], ["Si", 0.0, 0.6667, 0.1033], ["Si", 0.0, 0.1667, 0.1033], ["C", 0.1667, 0.6667, 0.1163], ["C", 0.3333, 0.0, 0.1163], ["C", 0.1667, 0.1667, 0.1163], ["C", 0.3333, 0.5, 0.1163], ["C", 0.5, 0.8333, 0.1163], ["C", 0.5, 0.3333, 0.1163], ["C", 0.6667, 0.6667, 0.1163], ["C", 0.8333, 0.0, 0.1163], ["C", 0.6667, 0.1667, 0.1163], ["C", 0.8333, 0.5, 0.1163], ["C", 0.0, 0.8333, 0.1163], ["C", 0.0, 0.3333, 0.1163], ["Si", 0.1667, 0.6667, 0.155], ["Si", 0.3333, 0.0, 0.155], ["Si", 0.1667, 0.1667, 0.155], ["Si", 0.3333, 0.5, 0.155], ["Si", 0.5, 0.8333, 0.155], ["Si", 0.5, 0.3333, 0.155], ["Si", 0.6667, 0.6667, 0.155], ["Si", 0.8333, 0.0, 0.155], ["Si", 0.6667, 0.1667, 0.155], ["Si", 0.8333, 0.5, 0.155], ["Si", 0.0, 0.8333, 0.155], ["Si", 0.0, 0.3333, 0.155], ["C", 1.0, 0.5, 0.1678], ["C", 0.1667, 0.8333, 0.1678], ["C", 0.0, 0.0, 0.1678], ["C", 0.1667, 0.3333, 0.1678], ["C", 0.3333, 0.6667, 0.1678], ["C", 0.3333, 0.1667, 0.1678], ["C", 0.5, 0.5, 0.1678], ["C", 0.6667, 0.8333, 0.1678], ["C", 0.5, 1.0, 0.1678], ["C", 0.6667, 0.3333, 0.1678], ["C", 0.8333, 0.6667, 0.1678], ["C", 0.8333, 0.1667, 0.1678], ["Si", 1.0, 0.5, 0.2066], ["Si", 0.1667, 0.8333, 0.2066], ["Si", 0.0, 0.0, 0.2066], ["Si", 0.1667, 0.3333, 0.2066], ["Si", 0.3333, 0.6667, 0.2066], ["Si", 0.3333, 0.1667, 0.2066], ["Si", 0.5, 0.5, 0.2066], ["Si", 0.6667, 0.8333, 0.2066], ["Si", 0.5, 1.0, 0.2066], ["Si", 0.6667, 0.3333, 0.2066], ["Si", 0.8333, 0.6667, 0.2066], ["Si", 0.8333, 0.1667, 0.2066], ["C", 0.1667, 0.6667, 0.2196], ["C", 0.3333, 0.0, 0.2196], ["C", 0.1667, 0.1667, 0.2196], ["C", 0.3333, 0.5, 0.2196], ["C", 0.5, 0.8333, 0.2196], ["C", 0.5, 0.3333, 0.2196], ["C", 0.6667, 0.6667, 0.2196], ["C", 0.8333, 0.0, 0.2196], ["C", 0.6667, 0.1667, 0.2196], ["C", 0.8333, 0.5, 0.2196], ["C", 0.0, 0.8333, 0.2196], ["C", 0.0, 0.3333, 0.2196], ["H", 0.1667, 0.6667, 0.2415], ["H", 0.3333, 0.0, 0.2415], ["H", 0.1667, 0.1667, 0.2415], ["H", 0.3333, 0.5, 0.2415], ["H", 0.5, 0.8333, 0.2415], ["H", 0.5, 0.3333, 0.2415], ["H", 0.6667, 0.6667, 0.2415], ["H", 0.8333, 0.0, 0.2415], ["H", 0.6667, 0.1667, 0.2415], ["H", 0.8333, 0.5, 0.2415], ["H", 0.0, 0.8333, 0.2415], ["H", 0.0, 0.3333, 0.2415], ["Mg", 0.0995, 0.4823, 0.8959], ["Sr", 0.7238, 0.1296, 0.7414], ["O", 0.6419, 0.0103, 0.669], ["Sr", 0.9811, 0.9653, 0.748], ["Mg", 0.1734, 0.9949, 0.9462], ["Mg", 0.8239, 0.0602, 0.6871], ["O", 0.3828, 0.5849, 0.8207], ["O", 0.6008, 0.8904, 0.8568], ["O", 0.3312, 0.3826, 0.9128], ["Mg", 0.3469, 0.8892, 0.6214], ["O", 0.7008, 0.2505, 0.8578], ["Mg", 0.6628, 0.1633, 0.9521], ["O", 0.4379, 0.7033, 0.6985], ["O", 0.8464, 0.1858, 0.9657], ["O", 0.6667, 0.8262, 0.5963], ["O", 0.1976, 0.4169, 0.773], ["O", 0.1374, 0.526, 0.9344], ["O", 0.3597, 0.6597, 0.9682], ["Mg", 0.481, 0.4818, 0.6697], ["O", 0.4997, 0.9973, 0.9671], ["Mg", 0.6279, 0.3901, 0.7201], ["O", 0.9309, 0.5159, 0.893], ["Sr", 0.4269, 0.1026, 0.7627], ["Sr", 0.0738, 0.8177, 0.8754], ["O", 0.8186, 0.7212, 0.758], ["O", 0.9611, 0.1351, 0.6554], ["O", 0.9195, 0.2557, 0.7065], ["O", 0.8184, 0.6503, 0.5968], ["O", 0.9533, 0.052, 0.7936], ["Mg", 0.0786, 0.2602, 0.798], ["O", 0.3373, 0.756, 0.6498], ["O", 0.2742, 0.0553, 0.8003], ["O", 0.3562, 0.043, 0.6457], ["O", 0.321, 0.1786, 0.5968], ["O", 0.1203, 0.8495, 0.7356], ["Mg", 0.7237, 0.3949, 0.7807], ["O", 0.6824, 0.3433, 0.9654], ["O", 0.5115, 0.0077, 0.5974], ["Sr", 0.1075, 0.389, 0.6175], ["O", 0.6304, 0.1591, 0.9142], ["Sr", 0.4337, 0.3841, 0.8075], ["O", 0.1771, 0.8381, 0.5976], ["Sr", 0.7677, 0.4981, 0.8534], ["Mg", 0.4004, 0.7335, 0.8474], ["O", 0.5759, 0.3823, 0.6489], ["O", 0.1596, 0.8191, 0.9645], ["Mg", 0.6201, 0.5852, 0.7494], ["O", 0.3275, 0.1534, 0.9667], ["Sr", 0.1355, 0.0514, 0.6361], ["Sr", 0.7333, 0.0425, 0.6234], ["O", 0.6164, 0.5917, 0.8677], ["Sr", 0.7811, 0.7578, 0.8067], ["Mg", 0.3509, 0.6268, 0.7844], ["Mg", 0.4908, 0.664, 0.6137], ["O", 0.2448, 0.0204, 0.9079], ["O", 0.6489, 0.3269, 0.5969], ["Mg", 0.1047, 0.0411, 0.8172], ["O", 0.4942, 0.5035, 0.5954], ["O", 0.0118, 0.378, 0.8177], ["O", 0.1653, 0.3284, 0.9679], ["O", 0.1809, 0.245, 0.8338], ["Mg", 0.4767, 0.2034, 0.6218], ["O", 0.4908, 0.4917, 0.9657], ["O", 0.9763, 0.9849, 0.5969], ["Mg", 0.9426, 0.6572, 0.7419], ["Sr", 0.3161, 0.4755, 0.7261], ["O", 0.6636, 0.1886, 0.7846], ["Mg", 0.647, 0.491, 0.6151], ["Sr", 0.0291, 0.66, 0.6317], ["O", 0.2697, 0.5549, 0.8729], ["O", 0.8089, 0.6685, 0.965], ["Sr", 0.3789, 0.8119, 0.934], ["O", 0.1669, 0.5921, 0.7183], ["O", 0.9061, 0.9166, 0.8898], ["Mg", 0.0217, 0.3188, 0.9437], ["Mg", 0.4439, 0.5497, 0.8893], ["O", 0.5014, 0.6642, 0.7588], ["Mg", 0.6956, 0.7974, 0.8783], ["Mg", 0.0625, 0.4995, 0.7841], ["Mg", 0.0607, 0.3124, 0.6762], ["O", 0.5925, 0.2044, 0.7108], ["O", 0.5999, 0.6799, 0.6475], ["Mg", 0.5258, 0.7963, 0.6659], ["O", 0.5619, 0.5206, 0.7083], ["O", 0.2869, 0.8354, 0.8485], ["Mg", 0.6336, 0.6731, 0.9488], ["O", 0.6734, 0.8474, 0.9672], ["O", 0.0165, 0.8352, 0.8284], ["Sr", 0.7511, 0.3196, 0.6714], ["O", 0.2172, 0.7087, 0.7837], ["Sr", 0.7918, 0.72, 0.6886], ["O", 0.0347, 0.4658, 0.659], ["O", 0.3231, 0.6474, 0.5957], ["Mg", 0.2051, 0.8465, 0.8125], ["O", 0.837, 0.5245, 0.7077], ["O", 0.8854, 0.2065, 0.5937], ["Mg", 0.5543, 0.8069, 0.7289], ["Mg", 0.9671, 0.4491, 0.7202], ["Sr", 0.1355, 0.1746, 0.8859], ["Mg", 0.8026, 0.2831, 0.8922], ["Mg", 0.3138, 0.4835, 0.9461], ["O", 0.6929, 0.5054, 0.8089], ["Mg", 0.8283, 0.811, 0.6173], ["Sr", 0.8267, 0.9883, 0.9299], ["O", 0.0086, 0.0025, 0.9642], ["Sr", 0.4147, 0.9821, 0.6894], ["Sr", 0.7682, 0.1413, 0.8232], ["Sr", 0.4878, 0.0407, 0.8719], ["Sr", 0.9468, 0.5856, 0.9411], ["Mg", 0.1982, 0.4447, 0.8383], ["O", 0.7705, 0.9244, 0.7178], ["O", 0.4595, 0.9185, 0.7393], ["O", 0.9088, 0.4702, 0.7591], ["O", 0.5549, 0.3796, 0.7584], ["Mg", 0.2484, 0.7674, 0.7427], ["O", 0.969, 0.2583, 0.9053], ["O", 0.0025, 0.5043, 0.5951], ["O", 0.938, 0.8114, 0.6489], ["Mg", 0.2424, 0.6052, 0.6788], ["O", 0.5679, 0.7253, 0.9148], ["O", 0.2701, 0.4164, 0.6739], ["Sr", 0.4736, 0.2844, 0.9302]]}, "definitions": "The barrier for holes is the channel's valence edge less the insulator's, and that for electrons is the insulator's conduction edge less the channel's. By our own rule, the glass's valence edge passes over one filled level for every 20 anions, which in oxides usually puts it 0.2 to 0.7 eV under the highest, and with nitrogen can put it further. Its conduction edge passes over up to as many empty levels that are spread over fewer than ten atoms.", "run_times": ["r²SCAN and HSE06 on the channel's crystal (8 atoms): 8 s on 16 vCPUs (Intel Xeon).", "melt, quench and vibrations of the glass with PET-MAD, 6 runs (120 atoms): 2,006 to 2,578 s each on 4 vCPUs (AMD EPYC).", "r²SCAN relaxation of the glass in the DFT code, 6 runs (120 atoms): 99 to 518 s each on 16 vCPUs (AMD EPYC, Intel Xeon).", "levels of the glass in the DFT code, once with HSE06 and twice with dielectric-dependent PBE0, 6 runs (120 atoms): 334 to 900 s each on 16 vCPUs (AMD EPYC, Intel Xeon).", "melt and quench of the insulator on the channel with PET-MAD, 10 runs (290 atoms): 905 to 1,876 s each on 16 vCPUs (AMD EPYC, Intel Xeon).", "r²SCAN relaxation of the stack in the DFT code, 10 runs (386 atoms): 209 to 1,220 s each on 16 vCPUs (AMD EPYC, Intel Xeon)."]}